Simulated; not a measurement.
{"formula": "Ba3CaTe4", "space_group": "Cmmm", "property": "band gap", "method": {"name": "HSE06, without phonons or spin–orbit coupling, but for the values that name the coupling", "program": "dft", "known_error": "In our tests on 150 semiconductors to which it gave 1 to 4 eV, HSE06 missed the measured gap by 0.3 eV on average, and was up to about 1 eV too narrow in ionic ones."}, "notes": ["The change that spin–orbit coupling makes to the gap is from HSE06 made self-consistent with it.", "In our tests on 16 gaps under 4 eV, HSE06 with the coupling was 0.2 eV narrower than measured on average, and it can be 1 eV narrower in an ionic crystal.", "Coordinates of k are in the reciprocal axes of the conventional cell."], "structure": {"cell": {"a": 9.707, "b": 13.72, "c": 4.851}, "sites": [["Ba", "2a", 0, 0, 0], ["Ba", "4f", 0.25, 0.25, 0.5], ["Ca", "2b", 0.5, 0, 0], ["Te", "4h", 0.2665, 0, 0.5], ["Te", "4i", 0, 0.2587, 0]], "relaxed_in": "r²SCAN+rVV10", "starting_structure": "a calculated one from the Alexandria database"}, "values": {"band_gap_eV": 2.22, "gap_type": "indirect, but nearly direct", "valence_top_at": "Γ", "conduction_bottom_at": "zone-boundary point k = (0, 1, 0.5)", "least_direct_gap_eV": 2.24, "least_direct_gap_at": "Γ", "band_gap_with_spin_orbit_eV": 1.93, "least_direct_gap_with_spin_orbit_eV": 1.95}, "ground_state": {"method": "r²SCAN+rVV10", "program": "dft", "energy_above_hull_meV_per_atom": 35, "band_gap_eV": 1.83, "band_gap_with_spin_orbit_eV": 1.56, "magnetic_order": "none"}, "run_times": {"this_property": ["HSE06 single point with band energies, 2 runs (8 atoms): 12 s (12 k-points, bands at 1 k-point) and 31 s (45 k-points, bands at 4 k-points) on 16 vCPUs (AMD EPYC).", "HSE06+SOC single point with band energies (8 atoms, 12 k-points, bands at 1 k-point): 80 s on 16 vCPUs (AMD EPYC).", "Together these used 33 vCPU-minutes."]}}